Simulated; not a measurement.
{"material": "amorphous SiO₂/largely crystalline HfO₂ with an oxide layer of 50% Al and 50% La", "family": "dipole layers between amorphous silica and largely crystalline hafnia", "design": {"dopant": "Al", "codopant": "La", "share": 50}, "added_cations_1e14_per_cm2": {"Al": 3.63, "La": 3.63}, "method": "Learned potentials made this structure. NEP89 quenched the two films, and PET-MAD relaxed them, and then, with every mass set to 25 u, melted the middle of the stack at 5000 K, held it at 3200 K for 4.5 ps, cooled it to 1400 K in 9 ps and then to 100 K, and relaxed it. r²SCAN at 500 eV (PAW, Γ point, dipole correction) then relaxed it for up to 12 steps, towards 0.12 eV/Å. Atoms tagged 0 stayed where the potentials put them, and those tagged 2 moved as one body. The undoped stacks' and crystalline oxides' values were calculated beforehand in the DFT code, with the same PAW files. A threshold shift is the vacuum step of a blank, which is the same stack with a layer of HfO₂, less this stack's.", "check_against_measurements": "This method missed its check: for six elements, differences between mean shifts were 0.32 V off, where 0.25 was allowed and predicting no change gives 0.44. That supports a large change's direction, and not its size. The other quantities are unchecked. Measured with Al alone, in other stacks: +40 mV for each 10¹⁴/cm² (Suarez-Segovia et al., IEEE Electron Device Letters), and +0.12 V for 0.56 nm of its oxide (Zheng et al., IEEE Transactions on Electron Devices, 2022).", "limits": "There is no silicon channel, gate metal or fixed charge, and the layer was put at the interface by hand. The potentials have no explicit long-range electrostatics. PET-MAD's energies favour large dipoles more than r²SCAN's do, so it probably exaggerates differences between layers. The slab's free faces can set its gap. The melt's height is fixed by an assumed volume for each oxide, which the added thickness mostly repeats.", "note": "This is one small glass. Its step scatters from glass to glass by 0.6 to 1.2 V, depending on the layer, so only the mean of many is a prediction. A state's shares are as the DFT code divides it among the atoms, and another division would give other shares.", "zero_of_the_shifts": "The blank only adds HfO₂ to HfO₂, which should shift nothing, yet its vacuum step lies 0.26 ± 0.05 V from that of the stack with no layer, for an unknown cause. So the zero of these shifts is unsure by about that much, and those from the blank were mostly more negative than the measured ones.", "threshold_shift_of_all_cells_V": {"mean": -0.405, "standard_error": 0.08, "cells": 128, "mean_from_the_stack_with_no_layer": -0.14}, "r2SCAN": {"vacuum_step_hafnia_less_silica_eV": -1.286, "slab_gap_eV": 4.18, "highest_filled_state_shares": {"O": 0.94, "Si": 0.0, "Hf": 0.02, "La": 0.02, "Al": 0.01}, "lowest_empty_state_shares": {"O": 0.4, "Si": 0.0, "Hf": 0.6, "La": 0.0, "Al": 0.0}, "threshold_shift_V": -0.358, "largest_force_left_eV_per_angstrom": 0.082, "dopants": {"Al": {"effective_coordination_number": 4.15, "oxygen_bond_angstrom": 1.794, "share_of_its_oxygens_on_Si": 0.44, "share_of_its_oxygens_on_Hf": 0.5}, "La": {"effective_coordination_number": 5.19, "oxygen_bond_angstrom": 2.419, "share_of_its_oxygens_on_Si": 0.27, "share_of_its_oxygens_on_Hf": 0.73}}, "Si_O_Si_bridges": 42, "oxygens_on_one_Si": 12, "O_O_bonds": 0}, "structure_from_the_learned_potentials": {"cell_angstrom": [10.5, 10.5, 29.0], "elements": "O O O O O O Si Si Si O O O Si O Si Si Si Si O O O O O Si O O O Si O O Si O O O Si O O O Si O O Si O O O O O Si Si O Si O O O O O Si O O Si O Si O Si Si Si O O Si O O O O Hf Hf O Hf Hf O O Hf O O O Hf O O O O O O O Hf O Hf O O O O O Hf Hf O O O Hf Hf Hf O Hf O Hf O O O Hf O Hf O O O O O Hf O O O O O Hf O O Hf O Hf O O O Hf O O Hf Hf O La O O O Al O La Al La O O Al O O La O O Al O O", "tags": "11001100000011010001100001110101101101101100000100001011100001010101011112222112122221212122212121222122211211112112121221211112221211111111221211111111111111111111", "positions_angstrom": [[6.208, 10.302, 10.503], [3.187, 5.07, 10.501], [2.245, 6.961, 5.977], [9.739, 0.756, 5.19], [4.852, 6.345, 15.945], [0.994, 1.364, 11.133], [4.377, 3.445, 6.758], [8.325, 4.834, 6.538], [2.793, 5.748, 6.905], [3.972, 4.904, 6.126], [1.731, 2.239, 8.828], [9.006, 8.667, 5.518], [7.527, 9.899, 11.424], [4.594, 8.55, 13.03], [6.05, 4.673, 8.766], [9.886, 1.612, 11.588], [5.438, 9.182, 6.594], [8.047, 7.608, 6.315], [8.058, 1.578, 6.961], [4.193, 3.606, 12.624], [3.793, 7.61, 10.646], [2.16, 9.079, 7.727], [0.265, 2.458, 6.767], [9.608, 6.411, 8.549], [4.755, 3.789, 8.318], [6.963, 3.98, 10.001], [2.293, 7.092, 16.773], [3.251, 3.179, 16.365], [3.973, 8.956, 5.919], [7.968, 5.549, 11.898], [6.451, 1.424, 6.839], [9.245, 3.041, 11.008], [1.965, 8.014, 12.434], [10.213, 9.863, 7.397], [8.725, 6.924, 11.38], [9.821, 7.166, 12.578], [1.187, 9.284, 5.32], [5.513, 6.027, 9.453], [3.132, 4.67, 12.099], [9.506, 5.06, 7.651], [9.482, 6.254, 10.118], [0.697, 7.66, 13.368], [5.422, 9.258, 8.238], [1.712, 4.614, 7.377], [3.032, 2.526, 6.644], [6.487, 8.022, 6.188], [5.645, 2.652, 6.126], [3.922, 6.297, 9.707], [9.346, 2.083, 6.101], [3.34, 6.514, 8.218], [2.411, 8.58, 6.192], [6.914, 4.845, 7.385], [3.567, 0.462, 9.685], [8.411, 7.38, 7.924], [0.974, 9.975, 9.601], [9.945, 1.736, 13.225], [1.888, 0.866, 9.765], [0.404, 7.352, 8.321], [8.251, 6.157, 5.602], [1.647, 2.975, 7.399], [6.047, 0.08, 6.035], [3.568, 7.629, 12.267], [5.942, 1.275, 8.372], [7.896, 3.93, 11.363], [10.173, 9.781, 5.776], [5.198, 0.076, 9.244], [8.738, 3.546, 5.617], [8.827, 0.403, 11.162], [0.667, 8.96, 8.341], [7.457, 3.33, 12.834], [2.135, 3.865, 15.393], [7.875, 2.002, 15.387], [2.715, 9.028, 15.094], [2.019, 4.493, 22.278], [9.016, 4.487, 22.284], [0.267, 0.352, 21.986], [0.272, 7.077, 23.379], [5.466, 5.498, 17.628], [6.737, 6.862, 18.249], [7.27, 5.602, 21.999], [0.628, 8.219, 16.332], [7.27, 0.353, 21.993], [5.521, 5.933, 23.81], [0.251, 3.074, 21.795], [3.768, 1.824, 23.379], [9.029, 3.908, 20.01], [2.017, 0.684, 23.796], [2.013, 9.619, 20.065], [5.516, 3.121, 23.763], [1.956, 7.046, 19.926], [2.027, 8.377, 23.742], [3.786, 8.326, 21.79], [0.263, 1.825, 23.378], [6.906, 4.075, 18.004], [3.777, 7.079, 23.378], [7.45, 5.185, 15.666], [9.023, 8.374, 23.756], [5.334, 1.921, 19.056], [2.023, 5.937, 23.802], [2.01, 3.123, 23.745], [5.522, 9.738, 22.274], [0.428, 3.039, 19.614], [9.019, 0.679, 23.804], [3.771, 0.353, 21.984], [5.527, 8.375, 23.754], [7.344, 8.367, 19.477], [4.031, 8.253, 16.244], [5.522, 4.488, 22.286], [0.898, 10.394, 16.316], [3.635, 8.336, 19.678], [0.016, 1.254, 18.732], [7.085, 2.965, 19.627], [5.513, 0.678, 23.801], [7.983, 1.509, 18.667], [2.08, 4.331, 20.147], [7.266, 1.825, 23.386], [2.787, 1.651, 16.714], [9.018, 9.738, 22.276], [0.297, 6.809, 18.054], [9.025, 5.931, 23.808], [3.776, 3.074, 21.797], [3.485, 4.121, 17.802], [3.774, 5.601, 21.994], [1.807, 0.314, 18.173], [5.501, 9.104, 20.078], [7.794, 9.59, 17.961], [3.49, 9.406, 17.9], [9.009, 3.122, 23.761], [7.264, 3.072, 21.8], [2.02, 9.743, 22.27], [8.899, 7.042, 19.764], [0.268, 5.599, 21.993], [2.024, 5.754, 18.364], [2.279, 1.843, 19.453], [0.142, 8.032, 19.735], [9.06, 9.619, 20.187], [4.081, 6.617, 18.644], [0.266, 8.936, 14.255], [3.858, 3.058, 19.692], [5.444, 4.319, 20.178], [0.266, 8.324, 21.793], [7.274, 7.079, 23.385], [8.598, 6.236, 14.539], [7.276, 8.323, 21.795], [8.874, 5.485, 17.861], [4.781, 3.231, 15.813], [7.098, 9.913, 12.959], [5.629, 9.32, 15.514], [8.724, 2.782, 14.086], [9.332, 7.267, 16.021], [1.671, 0.414, 14.414], [9.122, 0.11, 18.67], [5.562, 4.71, 14.125], [9.745, 4.3, 14.376], [3.748, 6.089, 12.827], [1.015, 4.657, 14.256], [7.997, 8.321, 11.029], [1.636, 4.451, 12.64], [6.509, 1.016, 16.738], [0.888, 6.451, 14.441], [0.556, 4.25, 18.064], [6.144, 8.768, 13.875], [0.136, 9.295, 18.166], [7.04, 7.232, 13.865]]}, "structure_after_r2SCAN": {"cell_angstrom": [10.5, 10.5, 29.0], "elements": "O O O O O O Si Si Si O O O Si O Si Si Si Si O O O O O Si O O O Si O O Si O O O Si O O O Si O O Si O O O O O Si Si O Si O O O O O Si O O Si O Si O Si Si Si O O Si O O O O Hf Hf O Hf Hf O O Hf O O O Hf O O O O O O O Hf O Hf O O O O O Hf Hf O O O Hf Hf Hf O Hf O Hf O O O Hf O Hf O O O O O Hf O O O O O Hf O O Hf O Hf O O O Hf O O Hf Hf O La O O O Al O La Al La O O Al O O La O O Al O O", "tags": "11001100000011010001100001110101101101101100000100001011100001010101011112222112122221212122212121222122211211112112121221211112221211111111221211111111111111111111", "positions_angstrom": [[6.14, 10.354, 10.509], [3.215, 5.115, 10.441], [2.245, 6.961, 5.977], [9.739, 0.756, 5.19], [4.636, 6.441, 15.923], [0.944, 1.364, 11.12], [4.377, 3.445, 6.758], [8.325, 4.834, 6.538], [2.793, 5.748, 6.905], [3.972, 4.904, 6.126], [1.731, 2.239, 8.828], [9.006, 8.667, 5.518], [7.465, 9.929, 11.384], [4.458, 8.683, 12.919], [6.05, 4.673, 8.766], [9.818, 1.645, 11.536], [5.438, 9.182, 6.594], [8.047, 7.608, 6.315], [8.058, 1.578, 6.961], [4.169, 3.723, 12.577], [3.804, 7.674, 10.568], [2.16, 9.079, 7.727], [0.265, 2.458, 6.767], [9.608, 6.411, 8.549], [4.755, 3.789, 8.318], [6.95, 3.969, 9.962], [1.997, 7.267, 16.557], [3.045, 3.364, 16.214], [3.973, 8.956, 5.919], [7.874, 5.598, 11.831], [6.451, 1.424, 6.839], [9.213, 3.076, 10.946], [1.848, 8.093, 12.212], [10.213, 9.863, 7.397], [8.593, 6.975, 11.264], [9.684, 7.292, 12.428], [1.187, 9.284, 5.32], [5.546, 6.051, 9.429], [3.093, 4.751, 12.033], [9.506, 5.06, 7.651], [9.424, 6.238, 10.096], [0.585, 7.788, 13.168], [5.422, 9.258, 8.238], [1.712, 4.614, 7.377], [3.032, 2.526, 6.644], [6.487, 8.022, 6.188], [5.645, 2.652, 6.126], [3.958, 6.339, 9.68], [9.346, 2.083, 6.101], [3.34, 6.514, 8.218], [2.411, 8.58, 6.192], [6.914, 4.845, 7.385], [3.539, 0.471, 9.682], [8.411, 7.38, 7.924], [0.962, 9.973, 9.6], [9.87, 1.789, 13.166], [1.867, 0.869, 9.759], [0.404, 7.352, 8.321], [8.251, 6.157, 5.602], [1.647, 2.975, 7.399], [6.047, 0.08, 6.035], [3.462, 7.723, 12.163], [5.942, 1.275, 8.372], [7.859, 3.959, 11.321], [10.173, 9.781, 5.776], [5.167, 0.085, 9.233], [8.738, 3.546, 5.617], [8.776, 0.424, 11.12], [0.667, 8.96, 8.341], [7.389, 3.356, 12.754], [2.001, 4.057, 15.199], [7.76, 2.102, 15.266], [2.519, 9.139, 14.884], [1.642, 4.851, 22.029], [8.639, 4.845, 22.035], [-0.11, 0.71, 21.738], [-0.105, 7.434, 23.13], [5.099, 5.731, 17.73], [6.384, 7.153, 18.145], [6.893, 5.96, 21.75], [0.394, 8.472, 16.098], [6.893, 0.711, 21.744], [5.144, 6.291, 23.562], [-0.126, 3.431, 21.546], [3.391, 2.182, 23.13], [8.664, 4.219, 19.768], [1.64, 1.042, 23.547], [1.622, 9.956, 19.822], [5.138, 3.479, 23.515], [1.582, 7.38, 19.739], [1.65, 8.734, 23.494], [3.409, 8.684, 21.542], [-0.114, 2.183, 23.129], [6.593, 4.36, 17.793], [3.4, 7.436, 23.13], [7.484, 5.212, 15.42], [8.646, 8.732, 23.507], [4.988, 2.185, 18.954], [1.646, 6.295, 23.553], [1.633, 3.481, 23.496], [5.145, 10.096, 22.026], [0.055, 3.338, 19.36], [8.642, 1.036, 23.555], [3.394, 0.711, 21.736], [5.15, 8.733, 23.505], [6.987, 8.708, 19.275], [3.771, 8.377, 16.106], [5.144, 4.846, 22.038], [0.7, 10.594, 16.041], [3.255, 8.679, 19.46], [-0.344, 1.587, 18.399], [6.746, 3.233, 19.396], [5.136, 1.036, 23.553], [7.626, 1.781, 18.457], [1.707, 4.64, 19.915], [6.889, 2.182, 23.137], [2.512, 1.88, 16.604], [8.641, 10.096, 22.028], [-0.022, 7.135, 17.853], [8.648, 6.289, 23.559], [3.399, 3.432, 21.549], [3.187, 4.357, 17.614], [3.397, 5.958, 21.745], [1.449, 0.604, 17.932], [5.131, 9.457, 19.835], [7.457, 9.867, 17.716], [3.097, 9.638, 17.644], [8.632, 3.48, 23.513], [6.887, 3.429, 21.552], [1.643, 10.1, 22.022], [8.558, 7.398, 19.563], [-0.109, 5.957, 21.744], [1.657, 6.047, 18.196], [1.88, 2.136, 19.261], [-0.209, 8.38, 19.496], [8.711, 9.981, 19.939], [3.691, 6.957, 18.506], [0.129, 9.087, 13.995], [3.475, 3.297, 19.48], [5.046, 4.691, 19.868], [-0.111, 8.682, 21.544], [6.897, 7.436, 23.137], [8.518, 6.343, 14.289], [6.899, 8.681, 21.547], [8.532, 5.817, 17.656], [4.58, 3.256, 15.702], [7.054, 9.909, 12.923], [5.404, 9.407, 15.389], [8.644, 2.886, 14.001], [9.141, 7.481, 15.731], [1.534, 0.585, 14.146], [8.794, 0.407, 18.384], [5.459, 4.864, 14.146], [9.669, 4.395, 14.134], [3.615, 6.2, 12.77], [0.903, 4.786, 14.041], [7.87, 8.36, 10.894], [1.57, 4.501, 12.46], [6.22, 1.212, 16.478], [0.75, 6.569, 14.22], [0.2, 4.555, 17.834], [5.996, 8.817, 13.794], [-0.244, 9.62, 17.893], [6.829, 7.243, 13.738]]}, "run_times": ["melt and quench of 2 cells with the learned potential PET-MAD, 64 runs (164 atoms): 2,289 to 4,539 s each on 4 vCPUs (AMD EPYC, Intel Xeon).", "r²SCAN relaxation, 128 runs (164 atoms): 127 to 995 s each on 16 vCPUs (AMD EPYC, Intel Xeon).", "HSE06 single point, 4 runs (164 atoms): 463 to 758 s each on 16 vCPUs (AMD EPYC)."]}